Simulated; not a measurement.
{"material": "amorphous Si₆₂N₂₀C₁₈ at 2.272 g/cm³", "family": "covalent amorphous films", "design": {"base": "Si", "second": "N", "second_percent": 20, "third": "C", "third_percent": 18, "fourth": null, "fourth_percent": 0, "packing": 87}, "nominal_atomic_percent": {"C": 18.0, "N": 20.0, "Si": 62.0}, "method": "One cell of this glass, which learned potentials quenched from the melt and DFT then relaxed. One cell's values scatter about the glass's. Springs hindered gas molecules from forming while it was hot, and where there is Si they also hinder any O from bonding to C or H. The density is an input. So fast a quench leaves far more dangling bonds than a real film has, and the composition may really crystallise or unmix. VASP then calculated the cells in r²SCAN+rVV10 at one k-point, without spin. A cell counts as relaxed if no force is over 0.15 eV/Å. A learned potential proposes how the ions follow a strain or a field, and directions in which it slides are pinned. That can leave one cell's modulus a fifth too high. The moduli are Voigt's averages, an upper bound. Neighbours are counted within 0.4 Å of the sum of their covalent radii but not across four-membered rings, and their means are over the atoms other than hydrogen. The mean bond length averages each kind of bond's median, and leaves out bonds to hydrogen. The formation energy is from the elements' crystals and molecules, whose runs had their own cutoff and k-meshes, with no correction. The electrons' responses are plain r²SCAN's. The spectrum is of independent electrons on a finer mesh, with the empty bands raised by HSE06's shift. The index is at 633 nm, from ε∞ in a finite field, with that spectrum's dispersion. A defect's absorption can pull a cell's index below √ε∞.", "check_against_measurements": {"summary": "Against measurements on deposited films, at their measured densities, this method's mean error, and its root-mean-square error in a change, were: Young's modulus 15% high and 31% (9 cases, and 4 with no value); index 31% high and 76% (10 cases, and 7 with no value); dielectric constant κ 4% low and 23% (13 cases, and 1 with no value). Over amorphous materials of all sorts, they were 1% high and 2% for 50 bond lengths, and 1% high and 13% for 53 coordination numbers. The index did no better than predicting no change. No formation energy or thermal conductivity was compared.", "properties": {"Young's modulus": {"bar": "missed, with an error in a change of 31%, against a bar of 22% and 143% for predicting no change", "least_change_taken_as_resolved": "37%"}, "dielectric constant κ": {"bar": "missed, with an error in a change of 23%, against a bar of 15% and 40% for predicting no change", "least_change_taken_as_resolved": "27%"}, "mean bond length": {"bar": "missed, with an error in a change of 2.7% among films, against a bar of 2% and 22% for predicting no change", "least_change_taken_as_resolved": "4%"}, "mean coordination number": {"bar": "missed, with an error in a change of 13% (15% among films), against a bar of 10% and 69% for predicting no change", "least_change_taken_as_resolved": "17%"}}, "failed": {"refractive index": "an error in a change of 76%, against a bar of 3.5% and 18% for predicting no change"}}, "atoms_in_the_cell": {"C": 18, "N": 20, "Si": 62}, "density_g_per_cm3": 2.272, "youngs_modulus_gpa": 143.051, "mean_coordination": 3.7, "mean_bond_length_angstrom": 2.024, "formation_energy_ev_per_atom": -0.122, "pressure_gpa": -6.55, "bulk_modulus_gpa": 74.331, "shear_modulus_gpa": 60.654, "failures": [], "structure_from_the_learned_potential": {"cubic_cell_side_angstrom": 11.782, "positions_angstrom": {"C": [[9.725, 1.472, 10.283], [2.718, 5.865, 10.881], [8.067, 10.697, 10.893], [4.159, 0.344, 9.267], [8.591, 1.038, 1.395], [4.455, 10.123, 0.93], [3.119, 0.943, 0.234], [9.111, 3.169, 3.509], [6.509, 1.765, 10.825], [1.174, 1.215, 9.878], [1.55, 10.712, 1.999], [10.739, 0.333, 3.474], [5.615, 1.106, 1.965], [11.712, 4.804, 2.822], [0.408, 5.773, 8.838], [0.447, 8.921, 8.402], [9.201, 7.748, 11.381], [9.915, 10.22, 1.287]], "N": [[2.031, 11.047, 7.795], [11.086, 10.471, 10.476], [7.399, 3.548, 0.888], [9.025, 5.657, 1.965], [11.054, 11.645, 8.006], [10.206, 6.524, 4.588], [10.508, 9.313, 3.992], [10.903, 7.554, 1.952], [9.208, 11.219, 5.845], [0.425, 7.893, 11.072], [0.146, 10.316, 5.731], [9.773, 2.048, 6.774], [8.25, 8.182, 2.519], [11.632, 0.883, 0.664], [8.175, 0.342, 8.261], [11.628, 5.608, 0.007], [10.214, 3.332, 0.86], [2.106, 10.285, 10.652], [3.663, 3.055, 9.993], [1.324, 3.221, 0.703]], "Si": [[3.383, 5.807, 0.759], [3.491, 10.945, 6.841], [11.7, 4.212, 1.002], [3.71, 4.84, 9.759], [5.81, 11.045, 1.888], [1.869, 4.786, 8.085], [9.682, 9.768, 11.255], [10.077, 1.69, 0.361], [7.231, 3.59, 10.882], [2.811, 10.844, 0.435], [9.625, 0.387, 7.251], [0.424, 10.438, 7.42], [5.848, 6.651, 0.696], [7.691, 0.002, 5.044], [7.103, 7.923, 3.854], [6.923, 1.849, 0.965], [10.458, 6.161, 2.899], [1.191, 4.79, 5.785], [5.307, 10.883, 8.429], [4.068, 1.357, 7.565], [10.532, 4.842, 8.44], [0.321, 8.903, 4.671], [2.398, 11.541, 9.445], [6.105, 10.164, 4.094], [4.506, 1.58, 10.589], [2.109, 9.239, 3.168], [6.11, 5.61, 10.323], [3.699, 10.41, 4.563], [11.563, 7.35, 7.908], [5.3, 8.882, 0.021], [2.754, 3.675, 1.707], [0.648, 9.345, 10.179], [8.552, 4.125, 5.192], [10.97, 3.438, 3.881], [8.825, 3.955, 1.771], [10.525, 10.818, 4.812], [9.15, 3.206, 9.505], [2.969, 7.022, 2.744], [3.85, 1.55, 1.844], [11.192, 0.336, 9.685], [6.763, 0.749, 7.216], [9.192, 6.754, 7.811], [6.784, 9.524, 10.058], [2.286, 2.552, 8.892], [10.658, 3.539, 6.357], [10.934, 7.191, 0.23], [9.87, 8.855, 2.486], [8.172, 2.805, 7.171], [11.443, 11.335, 1.783], [0.98, 6.258, 10.601], [1.742, 5.016, 3.437], [0.366, 1.448, 3.846], [5.316, 6.474, 3.04], [11.68, 6.781, 5.592], [8.601, 6.502, 5.368], [8.181, 7.035, 1.181], [8.046, 0.587, 10.008], [8.999, 1.245, 3.268], [1.357, 1.622, 11.739], [8.162, 11.044, 1.035], [2.383, 0.249, 3.233], [7.992, 7.39, 9.832]]}}, "structure_relaxed_by_dft": {"cubic_cell_side_angstrom": 11.782, "positions_angstrom": {"C": [[9.732, 1.472, 10.293], [2.764, 5.91, 10.875], [8.074, 10.692, 10.881], [4.176, 0.323, 9.288], [8.594, 1.029, 1.385], [4.476, 10.131, 0.908], [3.125, 0.938, 0.239], [9.076, 3.177, 3.513], [6.531, 1.759, 10.82], [1.168, 1.229, 9.885], [1.552, 10.697, 1.99], [10.713, 0.334, 3.468], [5.626, 1.106, 1.974], [11.697, 4.805, 2.834], [0.437, 5.76, 8.832], [0.516, 8.916, 8.384], [9.195, 7.742, 11.378], [9.911, 10.224, 1.288]], "N": [[2.013, 11.098, 7.794], [11.098, 10.465, 10.481], [7.409, 3.542, 0.877], [9.014, 5.661, 1.956], [11.035, 11.63, 8.008], [10.171, 6.513, 4.596], [10.496, 9.31, 3.987], [10.885, 7.555, 1.943], [9.185, 11.213, 5.838], [0.429, 7.887, 11.062], [0.136, 10.313, 5.728], [9.781, 2.028, 6.714], [8.224, 8.191, 2.518], [11.639, 0.898, 0.694], [8.145, 0.406, 8.25], [11.653, 5.602, 0.012], [10.215, 3.329, 0.882], [2.112, 10.288, 10.65], [3.671, 3.045, 10.013], [1.334, 3.221, 0.734]], "Si": [[3.379, 5.806, 0.771], [3.49, 10.915, 6.869], [11.699, 4.213, 1.018], [3.75, 4.832, 9.765], [5.838, 11.039, 1.909], [1.901, 4.779, 8.067], [9.694, 9.761, 11.255], [10.074, 1.69, 0.367], [7.254, 3.578, 10.877], [2.824, 10.842, 0.434], [9.61, 0.376, 7.246], [0.424, 10.435, 7.418], [5.876, 6.649, 0.695], [7.675, 0.014, 5.044], [7.058, 7.967, 3.839], [6.933, 1.84, 0.956], [10.442, 6.168, 2.894], [1.186, 4.776, 5.776], [5.292, 10.826, 8.43], [4.166, 1.308, 7.594], [10.548, 4.854, 8.45], [0.315, 8.903, 4.657], [2.391, 11.558, 9.46], [6.057, 10.195, 4.108], [4.52, 1.567, 10.613], [2.098, 9.239, 3.171], [6.149, 5.603, 10.316], [3.648, 10.417, 4.589], [11.585, 7.356, 7.895], [5.361, 8.9, 0.025], [2.783, 3.689, 1.713], [0.664, 9.338, 10.167], [8.519, 4.113, 5.168], [10.911, 3.499, 3.942], [8.819, 3.958, 1.777], [10.509, 10.812, 4.817], [9.171, 3.193, 9.511], [2.955, 7.031, 2.748], [3.86, 1.561, 1.854], [11.189, 0.335, 9.686], [6.705, 0.769, 7.205], [9.214, 6.758, 7.828], [6.798, 9.527, 10.013], [2.292, 2.55, 8.919], [10.633, 3.559, 6.384], [10.944, 7.183, 0.224], [9.855, 8.861, 2.483], [8.193, 2.799, 7.167], [11.442, 11.311, 1.775], [1.005, 6.259, 10.596], [1.728, 5.034, 3.45], [0.336, 1.449, 3.771], [5.281, 6.433, 3.011], [11.664, 6.782, 5.581], [8.566, 6.523, 5.379], [8.194, 7.044, 1.178], [8.04, 0.593, 10.012], [8.961, 1.241, 3.256], [1.365, 1.62, 11.749], [8.154, 11.038, 1.029], [2.387, 0.252, 3.222], [7.997, 7.373, 9.812]]}}, "run_times": ["melt and quenches on learned NEPs in LAMMPS, and an anneal on PET-MAD-S 1.6, 6 runs (100 atoms): 2,154 to 5,286 s each on 4 vCPUs (AMD EPYC, Intel Xeon).", "r²SCAN+rVV10 relaxation in VASP, 6 runs (100 atoms): 452 to 1,567 s each on 16 vCPUs (AMD EPYC, Intel Xeon).", "r²SCAN response to a field in VASP, 3 runs (100 atoms): 627 to 3,657 s each on 16 vCPUs (AMD EPYC, Intel Xeon).", "r²SCAN response to a field in VASP (again, by damped steps, as the Born charges had missed their sum rule) (100 atoms): 4,435 s on 16 vCPUs (Intel Xeon).", "r²SCAN+rVV10 force constants in VASP, 3 runs (100 atoms): 554 to 964 s each on 16 vCPUs (AMD EPYC, Intel Xeon).", "r²SCAN+rVV10 elastic constants in VASP, 6 runs (100 atoms): 1,006 to 2,266 s each on 16 vCPUs (AMD EPYC, Intel Xeon).", "HSE06 levels in VASP, 4 runs (100 atoms): 106 to 142 s each on 16 vCPUs (AMD EPYC, Intel Xeon).", "r²SCAN optical spectrum in VASP, 4 runs (100 atoms): 408 to 663 s each on 16 vCPUs (AMD EPYC, Intel Xeon).", "r²SCAN response to a field in VASP, with no result: 91 s on 16 vCPUs (AMD EPYC)."]}